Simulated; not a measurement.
{"formula": "C9H3BCl4F2N2", "space_group": "P-1", "property": "effective masses", "method": {"name": "r²SCAN+rVV10 without spin–orbit coupling or phonons, as the bare bands' conductivity masses, averaged over each edge's carriers at 300 K", "program": "The DFT code and BoltzTraP2 26.3.1"}, "notes": ["A carrier's mass is the harmonic mean over directions.", "The distance to the next band is the least at one k-point, among the states within 0.1 eV of the edge.", "Coordinates of k are in the reciprocal axes of the conventional cell."], "caution": "Some of these results are doubtful; see the notes after them.", "structure": {"cell": {"a": 7.558, "b": 8.135, "c": 11.067, "alpha": 68.74, "beta": 87.48, "gamma": 63.17}, "sites": [["C", "2i", 0.0251, 0.2131, 0.1805], ["C", "2i", 0.1105, 0.8437, 0.7508], ["C", "2i", 0.1121, 0.1809, 0.071], ["C", "2i", 0.1773, 0.8003, 0.6417], ["C", "2i", 0.1903, 0.6807, 0.4897], ["C", "2i", 0.2239, 0.3511, 0.1389], ["C", "2i", 0.238, 0.2671, 0.0453], ["C", "2i", 0.3124, 0.8431, 0.5607], ["C", "2i", 0.3189, 0.768, 0.4659], ["H", "2i", 0.0859, 0.1036, 0.0185], ["H", "2i", 0.1576, 0.6077, 0.436], ["H", "2i", 0.3918, 0.9197, 0.5712], ["B", "2i", 0.0456, 0.3756, 0.3434], ["N", "2i", 0.0969, 0.3177, 0.2209], ["N", "2i", 0.1055, 0.7006, 0.5958], ["Cl", "2i", 0.1941, 0.9744, 0.8006], ["Cl", "2i", 0.3414, 0.4807, 0.1479], ["Cl", "2i", 0.3862, 0.2726, 0.9254], ["Cl", "2i", 0.4582, 0.778, 0.3401], ["F", "2i", 0.04, 0.4198, 0.6947], ["F", "2i", 0.2184, 0.2832, 0.4317]], "relaxed_in": "r²SCAN+rVV10", "starting_structure": "a measured one from the Crystallography Open Database"}, "values": {"electron_mass_mₑ": 6.1, "electron_masses_by_direction_mₑ": {"at 19° from [10−1]": 2.8, "at 16° from the normal to the bc plane": 11, "at 11° from b": 20}, "electron_density_of_states_mass_mₑ": 7.0, "effective_density_of_conduction_states_at_300_K_per_cm3": 4.6e+20, "conduction_bottom_at": "near k = (−0.37, 0.27, 0.58)", "distance_to_the_next_conduction_band_eV": 0.16, "hole_mass_mₑ": 3.5, "hole_masses_by_direction_mₑ": {"at 21° from [1−10]": 1.6, "at 27° from [01−1]": 6.2, "at 5° from [101]": 11}, "hole_density_of_states_mass_mₑ": 4.4, "effective_density_of_valence_states_at_300_K_per_cm3": 2.3e+20, "valence_top_at": "zone-boundary point k = (0.5, 0.5, 0.5)", "distance_to_the_next_valence_band_eV": 0.06}, "ground_state": {"method": "r²SCAN+rVV10", "program": "dft", "energy_above_hull_meV_per_atom": 209, "magnetic_order": "none"}, "notes_on_the_results": {"notes": ["HSE06 puts the conduction bottom at zone-boundary point k = (0.5, 0, −0.5), so the electrons' masses may differ from these.", "The remaining notes are on the crystal's structure and ground state.", "In our tests on crystals of molecules, so narrow a gap in r²SCAN+rVV10 was typically 25 to 40% narrower than HSE06's, which may itself be too narrow."], "on_the_method": {"known_error": "We have no test on crystals of molecules or on bands as narrow as its electrons' and holes', whose masses depend strongly on the functional, and whose real carriers often hop as small polarons."}}, "run_times": {"this_property": ["r²SCAN+rVV10 single point with band energies, 6 runs (42 atoms, 18 k-points): from 6 s (bands at 1 k-point) to 77 s (bands at 320 k-points) on 16 vCPUs, summing to 3.1 min.", "BoltzTraP2, band interpolation and Boltzmann transport (42 atoms, 4 bands, 562 irreducible k-points): 5 s on 4 vCPUs (AMD EPYC).", "Together these used 51 vCPU-minutes."]}}